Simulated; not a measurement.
{"formula": "HgGa2S4", "space_group": "I-4", "property": "an insulator's quasiparticle gap, with spin–orbit coupling", "method": {"name": "G₀W₀ with spin–orbit coupling, starting from the crystal as relaxed in r²SCAN", "program": "dft", "run_in": "G₀W₀ with spin–orbit coupling", "as_run": ["G₀W₀ from r²SCAN, by the DFT code, on the structure that r²SCAN relaxed in the DFT code, with the screening's full dependence on frequency and without phonons. Each band edge is then moved as spin–orbit coupling moves it in r²SCAN."], "by_quantity": ["band gap, least direct gap: G₀W₀ from r²SCAN, plus r²SCAN's shift by spin–orbit coupling"], "in_general": "One step of many-body perturbation theory corrects the band edges, usually r²SCAN's. With elements beyond Ni, each then moves as spin–orbit coupling moves it in r²SCAN. Excitons and phonons are left out. On 23 heavy-atom crystals it missed measured gaps by 0.2 eV on average and 0.9 at worst, mostly too wide. Beyond those, CsF's was 0.8 too narrow. Copper's filled d levels make gaps about 1 eV too narrow, probably partly because our basis is incomplete. The DFT code calculates the quasiparticle levels, and r²SCAN's with and without the coupling. Our own scripts extrapolate the first in plane waves and k-points, interpolate them onto the crystal's denser bands, and add the coupling's effect.", "caveats": ["No parameter was fitted to measurement, but r²SCAN is G₀W₀'s usual start here because it came nearest to measured gaps in tests, which may have included this crystal."]}, "notes": ["G₀W₀ from r²SCAN, by the DFT code, on the structure that r²SCAN relaxed in the DFT code, with the screening's full dependence on frequency and without phonons. Each band edge is then moved as spin–orbit coupling moves it in r²SCAN."], "structure": {"cell": {"a": 5.588, "c": 10.26}, "sites": [["Hg", "2a", 0, 0, 0], ["Ga", "2b", 0, 0, 0.5], ["Ga", "2c", 0, 0.5, 0.25], ["S", "8g", 0.2306, 0.2269, 0.6365]], "relaxed_in": "r²SCAN", "starting_structure": "a measured one from the Crystallography Open Database"}, "values": {"band_gap_by_G₀W₀_plus_r²SCAN's_shift_by_spin–orbit_coupling_in_eV": 2.97, "least_direct_gap_by_G₀W₀_plus_r²SCAN's_shift_by_spin–orbit_coupling_in_eV": 2.97, "excess_of_the_least_direct_gap_over_the_band_gap_by_G₀W₀_plus_r²SCAN's_shift_by_spin–orbit_coupling_in_eV": 0}, "notes_on_the_results": {"notes": ["Band gap in G₀W₀, with spin–orbit coupling: 2.97 eV, direct, at Γ. Other k-points, in another valley or along a flat band, lie so near an edge in energy that whether the gap is direct is too close to tell. Without the coupling the band gap is 2.99 eV. The steps and the error that follow are of that gap.", "In r²SCAN, G₀W₀'s two edge states lie 2.05 eV apart. With bare exact exchange in place of r²SCAN's exchange and correlation they would lie 8.5 eV apart, so screening takes back 5.5 eV. The quasiparticles' weights Z are 0.76 at the top and 0.80 at the bottom.", "Convergence: 32 k-points, with the screening and the empty bands cut off at 100 eV, give an unconverged 2.87 eV. Extrapolating the mesh, from 16 and 32 points, changes that by +0.07 eV. Extrapolating the basis, by runs with harder PAW files and cutoffs of up to 260 eV on a coarser mesh, and by a remainder that is fitted to higher cutoffs in small cells, changes it by +0.05 eV. The numerical error is about ±0.08 eV, mostly from the k-mesh."], "on_the_method": {"caveats": ["The numerical error is about ±0.08 eV, mostly from the k-mesh."], "uncertainty_of_the_calculation": {"band gap": "0.08 eV"}}}, "run_times": {"this_calculation": ["G₀W₀@r²SCAN quasiparticle energies with their ground state, 6 runs (7 atoms): from 8 s (4 k-points, 399 bands, 100 eV screening cutoff) to 39 s (4 k-points, 1,568 bands, 260 eV screening cutoff) on 4 vCPUs (AMD EPYC), summing to 1.9 min.", "r²SCAN single point with band energies (7 atoms, 4×4×4 k-mesh, bands at 4 k-points): 4 s on 4 vCPUs (AMD EPYC).", "r²SCAN+SOC single point with band energies (7 atoms, 4×4×4 k-mesh, with a search for the band edges over many further k-points): 8 s on 16 vCPUs (AMD EPYC).", "Together these used 10 vCPU-minutes."]}}